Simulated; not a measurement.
{"title": "the first reaction of Br₂ near the Ge–Ge back bond of (*Ge)(*GeH)GeBr₂, on Ge(110), with one H on each top Ge atom (after 1 HBr)", "sort": "an etchant's first reaction at a bond", "process": "chemical etching, by neutral molecules or atoms in a vacuum, with no ions, light or solvent", "equation": "the surface + Br₂(g) → Br (on a further H73) + Br (on the site's own Ge49 and its neighbour Ge55), with the surface's Ge45–Ge49 (the named bond) and Ge49–Ge55 and Ge50–H73 parted, which frees HBr", "notation": "A star marks an atom that is bound to the rest of the solid, a dot a dangling bond, and (g) one molecule or atom in the gas.", "surface": "Ge(110), with one H on each top Ge atom. On the reacting Ge atom, Br took the place of H. The surface had already been through (*Ge)(*GeH)₂GeBr + HBr(g) → (*Ge)(*GeH)GeBr₂ + *GeH₂. Each earlier step gave the lowest such product that a search found, whatever its barrier.", "molecules": ["Br₂, bromine"], "method": {"slab": "The slab was cut from the bulk crystal, with 5 atomic layers and an H-capped back. The lowest layer and its H are held. For this record DFT relaxed all but the 24 held atoms of the slab's 86 (Ge₆₀H₂₄Br₂), in a periodic cell of 12.00 by 11.31 Å at 90° (1.36 nm²) that is 27.5 Å high.", "dft": "Plane-wave PAW DFT, with a cutoff of 510 eV (around which the plane waves fade out), a 2×2 mesh of k-points shifted from Γ by 0.5 and 0.5 of a step, Gaussian smearing of 0.01 eV and a dipole correction. Each gas is one molecule in a box, at the same cutoff. Structures were converged on r²SCAN+rVV10's own forces, to 0.03 eV/Å unless a doubt says otherwise, by our optimiser, in which a learned potential only chooses the next point. Each energy is then a single point with a search for lower electronic states, magnetic ones included. The values in HSE06-D3(BJ), rev-vdW-DF2 and RPBE are such single points on r²SCAN+rVV10's structures, and not those methods' own minima or saddles. RPBE has no dispersion term, so can put a state that dispersion binds, as it does a large adsorbed molecule, far too high.", "search": "Paths were searched with the potential PET-MAD (PET-MAD-S 1.6, learned from r²SCAN without spin), with D3(BJ) added. From 3 choices of reacting atoms it relaxed 139 poses with the bonds half made, tried to climb from 19 of them to saddles, and drove the bonds from 26 other starts, and found 10 paths, repeats included. The choices were of these sorts: end on; side on. 4 of the lowest paths were then tried in DFT. The record gives one that runs downhill from the gas if there is one, and otherwise the lowest, preferring those without side reactions. Each saddle has a negative curvature in DFT, and was followed down on both sides. A lower path, or another reaction altogether, may exist. Any barrier between the gas and the path's start wasn't searched for in DFT. Beside those counts, a second search from 40 new starts, with another learned potential, offered DFT one further path. The path that is given came from it. Paths that begin after some other reaction were refused. That was so for 3 of the first search's tries, so another reaction may come first.", "zero_point_terms": "They are harmonic, from the vibrations of 10 atoms at and around the reacting bonds, with all the others held.", "warnings": "The optimiser's points go through the program's interface for dynamics, which can warn of a trajectory's energy whenever the search jumps to an unrelated structure. A real change of electronic state at a given structure shows against its single point, and is then listed as a doubt."}, "known_errors": ["Where 17 saddles from the same search were set against experiments, mostly for small molecules on silicon and metals, r²SCAN+rVV10's energy from the gas was off by 0.38 eV on average (70% of their mean size), and too low in 16. Against seven measured activation energies of eliminations from silanes, halodisilanes and germanes in the gas, r²SCAN+rVV10 with zero-point terms was off by 0.18 eV on average (8%), and missed our mark on the changes between like reactions (0.28 eV off, or about 100% of their mean size). On those molecules ωB97M-V (7%) and CCSD(T) (5%) met our marks. The highest step of one atom's removal didn't predict the measured activation energies of eight whole etches of Si and SiO₂, and missed our mark. Three of those, all by halogens or their atoms, had a stage for which no path to a stable product was found, and the other five were off by 0.8 eV on average (about 80%).", "In a random 44 steps with a whole barrier, a harder search from another seed moved that by a mean 0.04 eV (3%), and lowered no highest saddle by over 0.05 eV, but in two it found only a barrier 0.3 or 0.5 eV (5 or 48%) higher. Of eight with a partial or stray path, it lowered one by 1.05 eV (75% of those barriers' mean). Of 11 with no barrier, it gave a saddle in one. ", "Energies are electronic ones, extrapolated to no smearing, with no zero-point, thermal or entropy terms and no spin–orbit coupling. They hold for this slab and coverage, and the slab's size wasn't varied for this case.", "A surface that earlier steps prepared may not be in its lowest form. ", "Only this bond was searched, so the etchant may react more easily at another. ", "An earlier step can leave the site far uphill, by up to 4 eV on diamond and SiC and about 1 eV on H-ended (110) faces of Si and Ge. The next step can relieve that strain, which may then be half or more of its reaction energy."], "doubts": ["Some of these results are doubtful; see the notes after them."], "reacting_bonds": {"mechanism_searched": "A search for the cleavage of just this bond found no path from the whole etchant and surface. So this one asked only for one Br–Br bond's parting beside it, and the equation tells what followed.", "how_the_search_began": "end on", "bonds_to_break": ["Br87–Br88"], "pairs_that_the_search_drew_together": ["Ge49–Br87"]}, "outcome": "One saddle was found on the path.", "values": [{"quantity": "barrier", "definition": "The energy of the saddle less that of the adsorbed complex. The path itself starts 0.17 eV above the latter, and no barrier between those two was calculated.", "eV": {"r²SCAN+rVV10": 0.45, "HSE06-D3(BJ)": 0.49, "rev-vdW-DF2": 0.37, "RPBE": 0.5}, "agreement": "The slab's 3 methods with dispersion span 0.12 eV, or 27% of r²SCAN+rVV10's value.", "zero_point_term_to_add_eV": {"r²SCAN+rVV10": -0.01}}, {"quantity": "saddle's energy from the gas", "definition": "The energy of the saddle less that of the reactants apart. It's negative where the saddle lies below the gas's level.", "eV": {"r²SCAN+rVV10": -0.05, "HSE06-D3(BJ)": -0.01, "rev-vdW-DF2": -0.13, "RPBE": 0.5}, "agreement": "The slab's 3 methods with dispersion agree on the sign, and span 0.12 eV. RPBE, without dispersion, has the opposite sign to r²SCAN+rVV10.", "zero_point_term_to_add_eV": {"r²SCAN+rVV10": 0.0}}, {"quantity": "reverse barrier", "definition": "The energy of the saddle less that of the path's end.", "eV": {"r²SCAN+rVV10": 0.76, "HSE06-D3(BJ)": 0.82, "rev-vdW-DF2": 1.02, "RPBE": 1.37}, "agreement": "The slab's 3 methods with dispersion span 0.26 eV, or 34% of r²SCAN+rVV10's value.", "zero_point_term_to_add_eV": {"r²SCAN+rVV10": 0.03}}, {"quantity": "adsorption energy", "definition": "The energy of the adsorbed complex less that of the reactants apart. It's negative where the gas binds, before it reacts. Only places near the reacting sites were searched.", "eV": {"r²SCAN+rVV10": -0.49, "HSE06-D3(BJ)": -0.49, "rev-vdW-DF2": -0.5, "RPBE": 0.0}, "agreement": "The slab's 3 methods with dispersion agree on the sign, and span 0.01 eV, or 2% of r²SCAN+rVV10's value.", "zero_point_term_to_add_eV": {"r²SCAN+rVV10": 0.01}}, {"quantity": "reaction energy", "definition": "The energy of the path's end less that of the reactants apart. It's negative where the step releases energy. The product is the minimum in which this path ends, and may not be the lowest.", "eV": {"r²SCAN+rVV10": -0.81, "HSE06-D3(BJ)": -0.82, "rev-vdW-DF2": -1.15, "RPBE": -0.87}, "agreement": "The slab's 3 methods with dispersion agree on the sign, and span 0.34 eV, or 42% of r²SCAN+rVV10's value. RPBE, without dispersion, has the same sign as r²SCAN+rVV10.", "zero_point_term_to_add_eV": {"r²SCAN+rVV10": -0.02}}], "rate_constants": {"about": "log₁₀ of rates in s⁻¹ over one saddle at one site, by harmonic transition-state theory. Each takes its method's energies, and r²SCAN+rVV10's quantum vibrations of the atoms that the zero-point terms cover, with those under 50 cm⁻¹ raised to that. The spread is that of the methods with dispersion. It isn't the whole error, since tunnelling, other paths, anharmonic motion and the other atoms' entropy are left out. None is given where a barrier is too low for the theory, or from a molecule that the method binds by under 3kT. They haven't been checked against measurements, and aren't rates of growth or etching.", "tables": [{"of": "From the gas over the saddle. It's for a free site and an ideal gas at 1 Torr, and holds while adsorbed molecules mostly desorb again. None is given where they would mostly fill the site.", "rates": [{"celsius": 25, "log10_per_second": {"r²SCAN+rVV10": 2.3, "HSE06-D3(BJ)": 1.6, "rev-vdW-DF2": 3.6, "RPBE": -7.0}, "spread_in_decades": 2.0}, {"celsius": 250, "log10_per_second": {"r²SCAN+rVV10": 2.3, "HSE06-D3(BJ)": 1.9, "rev-vdW-DF2": 3.1, "RPBE": -3.0}, "spread_in_decades": 1.2}, {"celsius": 600, "log10_per_second": {"r²SCAN+rVV10": 2.4, "HSE06-D3(BJ)": 2.2, "rev-vdW-DF2": 2.9, "RPBE": -0.7}, "spread_in_decades": 0.7}]}, {"of": "From the adsorbed complex over the saddle. The molecule can desorb instead, so this doesn't rank gases by how readily they react.", "rates": [{"celsius": 25, "log10_per_second": {"r²SCAN+rVV10": 5.0, "HSE06-D3(BJ)": 4.4, "rev-vdW-DF2": 6.4, "RPBE": null}, "spread_in_decades": 2.0}, {"celsius": 250, "log10_per_second": {"r²SCAN+rVV10": 8.3, "HSE06-D3(BJ)": 7.9, "rev-vdW-DF2": 9.0, "RPBE": null}, "spread_in_decades": 1.1}, {"celsius": 600, "log10_per_second": {"r²SCAN+rVV10": 10.0, "HSE06-D3(BJ)": 9.8, "rev-vdW-DF2": 10.5, "RPBE": null}, "spread_in_decades": 0.7}]}, {"of": "Backwards from the path's end over the saddle.", "rates": [{"celsius": 25, "log10_per_second": {"r²SCAN+rVV10": -1.9, "HSE06-D3(BJ)": -2.9, "rev-vdW-DF2": -6.4, "RPBE": -12.3}, "spread_in_decades": 4.5}, {"celsius": 250, "log10_per_second": {"r²SCAN+rVV10": 3.7, "HSE06-D3(BJ)": 3.1, "rev-vdW-DF2": 1.1, "RPBE": -2.2}, "spread_in_decades": 2.6}, {"celsius": 600, "log10_per_second": {"r²SCAN+rVV10": 6.7, "HSE06-D3(BJ)": 6.3, "rev-vdW-DF2": 5.1, "RPBE": 3.1}, "spread_in_decades": 1.6}]}]}, "states": {"about": "All of these are r²SCAN+rVV10's, unless a key names another method. An atom's number is its place in the cell, and a bonded neighbour is any atom within about 1.3 times the sum of the covalent radii, which at a saddle can be a mere contact. Energies count from the surface before the step, with any arriving gas far away. An imaginary wavenumber is from DFT's curvature along a direction that the optimiser's model gave, so its size is a lower limit. Stiff vibrations are the harmonic ones above 1300 cm⁻¹, of the atoms around the reacting bonds alone. Bader's charges are left out where their basins were doubtful, and on a slab with covalent bonds between like atoms, where their signs can mislead. Löwdin's are on another scale, and are too positive by the electrons that their orbitals miss, as their mean shows. A slab's gap and edges are those of the whole thin slab at its k-points, surface states and underside included, so they aren't the material's own. Those points omit Γ, so they can overstate even the slab's gap, and serve only to compare states. Where a molecule has no bound empty level, its LUMO is a state of its box. The dipole is the whole cell's, and is positive where its positive end is on top.", "in_order": [{"state": "the surface before the step", "is": "a minimum", "stiff_vibrations_per_cm": [2045, 2057], "bonded_neighbours_Å": {"Ge49": "Br85 2.38, Br84 2.41, Ge55 2.48, Ge45 2.59"}, "loewdin_charges_e": {"Ge49": 0.39, "mean of all atoms": 0.03}, "gap_eV": {"r²SCAN+rVV10": 1.48, "HSE06-D3(BJ)": 1.88}, "band_edges_from_the_vacuum_eV": {"r²SCAN+rVV10": {"highest_filled": -5.38, "lowest_empty": -3.9}, "HSE06-D3(BJ)": {"highest_filled": -5.56, "lowest_empty": -3.68}}, "dipole_e_Å": -0.34}, {"state": "the arriving gas", "is": "a molecule of Br₂", "lengths_Å": {"Br87–Br88": 2.29}, "bonded_neighbours_Å": {"Br87": "Br88 2.29", "Br88": "Br87 2.29"}, "loewdin_charges_e": {"Br87": 0.03, "Br88": 0.03, "mean of all atoms": 0.03}, "homo_lumo_gap_eV": {"r²SCAN+rVV10": 2.65, "HSE06-D3(BJ)": 3.71}}, {"state": "the adsorbed complex", "is": "a minimum off the path, the lowest that was found with the gas whole, which may lie at another site", "energy_eV": -0.49, "lengths_Å": {"Br87–Br88": 2.36, "Br87–Br84": 2.94, "Br87–H79": 2.88}, "stiff_vibrations_per_cm": [2059, 2069], "bonded_neighbours_Å": {"H79": "Ge56 1.52", "Br84": "Ge49 2.50", "Br87": "Br88 2.36", "Br88": "Br87 2.36"}, "loewdin_charges_e": {"H79": -0.01, "Br84": -0.17, "Br87": 0.02, "Br88": -0.1, "mean of all atoms": 0.03}, "gap_eV": {"r²SCAN+rVV10": 1.38, "HSE06-D3(BJ)": 1.79}, "dipole_e_Å": -0.58}, {"state": "the path's start", "is": "a minimum", "energy_eV": -0.33, "lengths_Å": {"Br87–Br88": 2.34, "Ge49–Br87": 3.8}}, {"state": "the saddle", "is": "a saddle", "energy_eV": -0.05, "lengths_Å": {"Br87–Br88": 2.44, "Ge49–Br87": 2.97}, "imaginary_wavenumber_per_cm": 64, "stiff_vibrations_per_cm": [2045, 2106], "bonded_neighbours_Å": {"Ge49": "Br85 2.38, Br84 2.40, Ge55 2.65, Ge45 2.72", "Br87": "Br88 2.44, Ge55 2.92", "Br88": "Br87 2.44"}, "loewdin_charges_e": {"Ge49": 0.4, "Br87": 0.02, "Br88": -0.14, "mean of all atoms": 0.03}, "gap_eV": {"r²SCAN+rVV10": 0.86, "HSE06-D3(BJ)": 1.23}, "dipole_e_Å": -0.68, "other_bonds_since_the_reactants": "Ge55–Br87 formed"}, {"state": "the path's end", "is": "a minimum", "energy_eV": -0.81, "lengths_Å": {"Br87–Br88": 3.92, "Ge49–Br87": 2.74}, "stiff_vibrations_per_cm": [1882, 2083], "bonded_neighbours_Å": {"Ge49": "Br84 2.37, Br85 2.38, Br87 2.74", "Br87": "Ge55 2.39, Ge49 2.74", "Br88": "H73 1.48"}, "loewdin_charges_e": {"Ge49": 0.33, "Br87": -0.02, "Br88": -0.2, "mean of all atoms": 0.03}, "gap_eV": {"r²SCAN+rVV10": 0.67, "HSE06-D3(BJ)": 0.97}, "dipole_e_Å": -0.99, "other_bonds_since_the_reactants": "Ge55–Br87 and H73–Br88 formed, and Ge45–Ge49, Ge49–Ge55 and Ge50–H73 parted"}]}, "structures": {"about": "Positions in Å of the reacting groups and the atoms that hold them, with the vacuum along +z. The minima and saddles are r²SCAN+rVV10's. The slab is periodic in its plane, so two bonded atoms may be printed a cell apart.", "the path's start": "Ge45 5.93 -0.10 13.43; Ge49 5.49 0.99 15.75; Ge55 3.87 2.81 15.28; H73 6.07 6.09 16.39; Br84 4.05 0.01 17.41; Br85 7.27 0.84 17.30; Br87 5.21 4.00 18.05; Br88 6.90 4.51 19.60", "the saddle": "Ge45 5.89 -0.04 13.45; Ge49 5.47 1.04 15.91; Ge55 3.72 2.95 15.32; H73 6.02 6.12 16.42; Br84 4.04 0.10 17.59; Br85 7.39 0.43 17.17; Br87 5.57 3.56 17.49; Br88 6.83 4.85 19.13", "the path's end": "Ge45 6.02 -0.25 12.95; Ge49 5.28 0.28 16.96; Ge55 3.39 3.22 15.32; H73 6.83 5.89 17.42; Br84 3.85 -0.20 18.78; Br85 7.37 0.43 18.09; Br87 4.94 3.00 17.13; Br88 7.64 5.44 18.58"}, "notes_on_the_results": {"doubts": ["By the path's end, Ge45–Ge49, Ge49–Ge55 and Ge50–H73 parted too. The search didn't ask for that, and the energies include it.", "Another proposed path, which might be lower, came to nothing in DFT. It reacted in another way first."]}, "run_times": ["r²SCAN+rVV10 relaxation, with the learned potential PET-MAD choosing the steps, 12 runs (84 to 88 atoms): 67 to 289 s each on 16 vCPUs (AMD EPYC, AMD EPYC 9755, Intel Xeon).", "r²SCAN+rVV10 single point, with a search for lower electronic states, 15 runs (84 to 88 atoms): 127 to 356 s each on 16 vCPUs (AMD EPYC, AMD EPYC 9755, Intel Xeon, Intel Xeon 6975P-C).", "search for the lowest product with the learned potential PET-MAD and D3(BJ), 2 runs (86 to 88 atoms): 166 to 203 s each on 16 vCPUs (AMD EPYC).", "r²SCAN+rVV10 relaxation of a molecule in the DFT code, with the learned potential PET-MAD choosing the steps, 2 runs (2 atoms): 9 to 11 s each on 8 vCPUs (AMD EPYC).", "r²SCAN+rVV10 single point of a molecule in the DFT code, with a search for lower electronic states, 2 runs (2 atoms): 12 to 13 s each on 8 vCPUs (AMD EPYC).", "relaxations with the learned potential PET-MAD and D3(BJ) (86 atoms): 181 s on 8 vCPUs (AMD EPYC).", "search for the step's paths with the learned potential PET-MAD and D3(BJ), 2 runs (88 atoms): 3,182 to 3,986 s each on 16 vCPUs (Intel Xeon).", "starts for a second search with the learned potential PET-MAD and D3(BJ), 2 runs (88 atoms): 218 to 317 s each on 8 vCPUs (AMD EPYC, Intel Xeon).", "searches for saddles and their ends with a learned potential, and not DFT, 2 runs (88 atoms): 143 s each on one shared H100.", "r²SCAN+rVV10 search for saddles and their ends in the DFT code, with the learned potential PET-MAD choosing the steps, 2 runs (88 atoms): 4,623 to 6,846 s each on 16 vCPUs (Intel Xeon).", "rev-vdW-DF2 single point of a molecule in the DFT code, with a search for lower electronic states (2 atoms): 9 s on 8 vCPUs (AMD EPYC).", "RPBE single point of a molecule in the DFT code, with a search for lower electronic states (2 atoms): 5 s on 8 vCPUs (AMD EPYC).", "HSE06-D3(BJ) single point of a molecule in the DFT code, with a search for lower electronic states (2 atoms): 8 s on 8 vCPUs (AMD EPYC).", "ωB97M-V single point of a molecule in the DFT code, with a search for lower electronic states (2 atoms): 19 s on 8 vCPUs (AMD EPYC).", "rev-vdW-DF2 single point, with a search for lower electronic states, 3 runs (86 to 88 atoms): 134 to 201 s each on 16 vCPUs (AMD EPYC, Intel Xeon).", "RPBE single point, with a search for lower electronic states, 3 runs (86 to 88 atoms): 101 to 158 s each on 16 vCPUs (Intel Xeon).", "HSE06-D3(BJ) single point, with a search for lower electronic states, 3 runs (86 to 88 atoms): 28 to 33 s each on one H100.", "ωB97M-V single point, with a search for lower electronic states, 2 runs (86 to 88 atoms): 3,594 to 6,524 s each on 16 vCPUs (Intel Xeon).", "r²SCAN+rVV10 force constants by finite differences in the DFT code, 7 runs (86 to 88 atoms): 1,393 to 2,657 s each on 16 vCPUs (AMD EPYC 9755, Intel Xeon 6975P-C, Intel Xeon Platinum 8488C).", "r²SCAN+rVV10 force constants by finite differences in the DFT code (2 atoms): 21 s on 8 vCPUs (AMD EPYC).", "ωB97M-V single point, with a search for lower electronic states (88 atoms): 80 s on one H100.", "single points on a second search's paths with the learned potential PET-MAD and D3(BJ) (88 atoms): 28 s on 4 vCPUs (AMD EPYC).", "rev-vdW-DF2 single points on 3 structures in the DFT code, with a search for lower electronic states (88 atoms): 394 s on 16 vCPUs (AMD EPYC).", "RPBE single points on 3 structures in the DFT code, with a search for lower electronic states (88 atoms): 280 s on 16 vCPUs (AMD EPYC).", "HSE06-D3(BJ) single points on 3 structures in the DFT code, with a search for lower electronic states (88 atoms): 75 s on one H100.", "search for open lines to the bond with the learned potential PET-MAD and D3(BJ) (88 atoms): 260 s on 16 vCPUs (Intel Xeon).", "search for an intact product with the learned potential PET-MAD and D3(BJ) (88 atoms): 373 s on 16 vCPUs (AMD EPYC)."]}